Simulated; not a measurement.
{"formula": "RbLaMgBr6", "space_group": "P-31c", "property": "spin–orbit splittings at the band edges", "method": {"name": "r²SCAN with spin–orbit coupling", "program": "dft", "known_error": "In our tests on 11 semiconductors with no atom heavier than tellurium, r²SCAN's split-off energies were typically 5% under the measured ones (in Carrier and Wei, arXiv:cond-mat/0403409), while its gaps are usually too narrow, and its spin splittings have had only one test against measurement (Sakano et al., arXiv:1205.3005)."}, "notes": ["The bands, and so the gap, were made self-consistent with spin–orbit coupling, with no atom moved.", "The crystal has an inversion, which with time reversal keeps every level twofold, so no band's spins are split.", "The remaining notes are on the crystal's structure and ground state.", "The gap of a halide in r²SCAN+rVV10 is typically 25 to 35% too narrow, by our tests."], "structure": {"cell": {"a": 7.336, "c": 14.213}, "sites": [["Rb", "2b", 0, 0, 0], ["La", "2c", "1/3", "2/3", 0.25], ["Mg", "2d", "2/3", "1/3", 0.25], ["Br", "12i", 0.0266, 0.3863, 0.6374]], "relaxed_in": "r²SCAN+rVV10", "starting_structure": "a calculated one from the Alexandria database"}, "values": {"r²SCAN_gap_without_the_coupling_eV": 4.5, "r²SCAN_gap_with_the_coupling_eV": 4.31, "valence_top_at": "Γ", "conduction_bottom_at": "Γ", "valence_spin_splitting_meV": 0, "valence_spin_splitting_coefficient_α_eV_Å": 0, "conduction_spin_splitting_meV": 0, "conduction_spin_splitting_coefficient_α_eV_Å": 0}, "ground_state": {"method": "r²SCAN+rVV10", "program": "dft", "energy_above_hull_meV_per_atom": 73, "magnetic_order": "none"}, "notes_on_the_results": {"notes": ["Without the coupling, neither edge is a threefold level that lies clear of the other bands, so no split-off energy is given."]}, "run_times": {"this_property": ["r²SCAN single point, 2 runs (18 atoms): 12 s (18 k-points) and 19 s (75 k-points) on 4 vCPUs (Intel Xeon).", "r²SCAN single point with band energies (18 atoms, 18 k-points, bands at 28 k-points): 8 s on 16 vCPUs (Intel Xeon).", "r²SCAN single point with band energies (18 atoms, 18 k-points, bands at 16 k-points): 25 s on 4 vCPUs (Intel Xeon).", "r²SCAN+SOC single point with band energies (18 atoms, 18 k-points, with a search for the band edges over many further k-points): 9 s on 16 vCPUs (AMD EPYC).", "Together these used 8.3 vCPU-minutes."]}}